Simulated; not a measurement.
{"material": "amorphous Hf₅₀La₃₄Al₁₆ oxynitride with 21% N", "family": "amorphous high-κ oxides", "design": {"base": "Hf", "second": "Al", "second_percent": 16, "third": "La", "third_percent": 34, "fourth": null, "fourth_percent": 0, "nitrogen": 21}, "nominal_atomic_percent": {"Al": 6.19, "Hf": 19.35, "La": 13.16, "N": 12.87, "O": 48.42}, "method": "One cell of this glass, which learned potentials quenched from the melt and DFT then relaxed. One cell's values scatter about the glass's. Springs kept the hot anions from pairing. So fast a quench leaves more disorder than a real glass has, and the composition may really crystallise or unmix. VASP then calculated the cells in r²SCAN+rVV10 at one k-point, without spin. A learned potential proposes how the ions follow a strain or a field, and directions in which it slides are pinned. That can leave one cell's modulus a fifth too high. The moduli are Voigt's averages, an upper bound. Neighbours are counted within 1.32 times the cation's usual distance to its three nearest anions, and their means are over the cations. The mean bond length averages each kind of bond's median. The formation energy is from the elements' crystals and molecules, with no correction. The electrons' responses are plain r²SCAN's. The spectrum is of independent electrons on a finer mesh, with the empty bands raised by HSE06's shift. Tauc's line is fitted where α is 30,000 to 200,000 per cm, and no gap is given where it ends well below the cells' lowest transitions. The index is at 633 nm, from ε∞ in a finite field, with that spectrum's dispersion.", "check_against_measurements": {"summary": "Against measurements on dense films and bulk glasses of oxides and oxynitrides, this method's mean error, and its root-mean-square error in a change, were: density 1% low and 5% (45 cases); Young's modulus 18% low and 21% (29 cases); index 1% high and 3% (34 cases); dielectric constant κ 3% low and 37% (76 cases); Tauc gap 13% low and 23% (31 cases, and 1 with no value). Over amorphous materials of all sorts, they were 1% high and 2% for 50 bond lengths, and 1% high and 13% for 53 coordination numbers. No formation energy or thermal conductivity was compared.", "properties": {"density": {"bar": "met", "least_change_taken_as_resolved": "12%"}, "Young's modulus": {"bar": "missed, with an error in a change of 21% (23% among films), against a bar of 11% and 64% for predicting no change", "least_change_taken_as_resolved": "26%"}, "refractive index": {"bar": "missed, with an error in a change of 4.1% among films, against a bar of 3.5% and 19% for predicting no change", "least_change_taken_as_resolved": "7%"}, "dielectric constant κ": {"bar": "missed, with an error in a change of 37% (45% among films), against a bar of 15% and 90% for predicting no change", "least_change_taken_as_resolved": "57%"}, "Tauc gap": {"bar": "missed, with an error in a change of 23%, against a bar of 9% and 39% for predicting no change", "least_change_taken_as_resolved": "26%"}, "mean bond length": {"bar": "missed, with an error in a change of 2.7% among films, against a bar of 2% and 22% for predicting no change", "least_change_taken_as_resolved": "4%"}, "mean coordination number": {"bar": "missed, with an error in a change of 13% (15% among films), against a bar of 10% and 69% for predicting no change", "least_change_taken_as_resolved": "17%"}}}, "known_limit": "In the comparison with measurements, five of nine films with much La or Zr had a calculated κ of 1.6 to 1.8 times the measured one, though two of LaLuO₃ had a third too little. So a rise in κ that comes from adding either may not be real.", "atoms_in_the_cell": {"Al": 6, "Hf": 20, "La": 13, "N": 13, "O": 49}, "density_g_per_cm3": 7.458, "youngs_modulus_gpa": 111.682, "mean_coordination": 5.872, "mean_bond_length_angstrom": 2.244, "formation_energy_ev_per_atom": -3.209, "bulk_modulus_gpa": 102.384, "shear_modulus_gpa": 42.362, "failures": [], "structure_from_the_learned_potential": {"cubic_cell_side_angstrom": 11.353, "positions_angstrom": {"Al": [[11.206, 10.639, 3.604], [2.146, 11.243, 7.844], [9.853, 4.822, 5.821], [2.565, 10.767, 4.364], [5.596, 4.411, 1.854], [10.917, 10.494, 6.692]], "Hf": [[4.424, 3.972, 4.221], [3.976, 1.483, 6.114], [4.147, 5.873, 7.027], [3.962, 10.656, 11.115], [2.704, 5.439, 1.223], [3.962, 7.422, 4.134], [1.373, 4.572, 4.673], [11.158, 7.105, 10.95], [0.666, 7.822, 4.806], [8.599, 5.235, 9.106], [7.427, 11.143, 11.228], [5.5, 4.842, 10.041], [8.036, 2.869, 0.539], [2.201, 2.795, 9.864], [4.388, 9.483, 6.723], [0.495, 5.47, 8.145], [10.963, 3.778, 0.035], [9.371, 8.174, 6.727], [6.932, 3.227, 6.522], [5.026, 1.713, 9.481]], "La": [[11.01, 11.136, 0.06], [5.862, 7.498, 1.446], [5.717, 0.64, 3.178], [9.427, 1.772, 3.812], [2.757, 7.784, 9.59], [10.171, 1.993, 8.446], [6.966, 6.611, 4.91], [7.407, 11.063, 6.443], [6.641, 8.31, 9.582], [8.593, 9.311, 2.891], [1.714, 8.803, 1.763], [9.559, 5.369, 2.803], [2.809, 1.894, 1.851]], "N": [[2.52, 8.886, 4.444], [5.769, 11.256, 10.096], [3.377, 1.339, 10.79], [5.327, 5.572, 3.333], [1.731, 3.855, 0.207], [11.008, 8.847, 3.438], [7.454, 9.276, 0.556], [1.687, 6.913, 0.189], [4.637, 5.282, 0.475], [9.855, 3.021, 1.569], [4.852, 2.852, 2.47], [11.29, 8.733, 6.432], [4.727, 7.571, 6.162]], "O": [[2.542, 11.148, 6.118], [7.347, 4.361, 1.586], [10.594, 5.646, 0.919], [3.357, 7.205, 2.216], [9.822, 4.465, 7.546], [8.591, 7.136, 8.315], [9.427, 6.514, 5.413], [2.513, 4.162, 2.998], [0.244, 1.92, 10.422], [6.051, 9.497, 7.73], [0.658, 6.094, 3.575], [4.009, 3.682, 9.234], [7.232, 5.98, 10.427], [5.118, 10.999, 5.66], [5.594, 8.43, 3.544], [7.989, 7.06, 2.794], [9.095, 0.412, 10.287], [2.013, 10.015, 11.085], [5.626, 2.384, 5.059], [0.376, 5.652, 6.162], [8.45, 1.875, 6.719], [10.801, 3.753, 4.66], [10.577, 5.352, 9.843], [0.453, 7.376, 9.058], [5.641, 1.783, 7.495], [4.616, 8.643, 10.892], [5.467, 4.723, 6.056], [3.044, 5.755, 5.15], [0.417, 0.068, 7.956], [3.112, 9.829, 8.309], [2.897, 3.142, 5.542], [3.527, 0.886, 4.082], [2.431, 5.941, 8.044], [7.406, 1.145, 1.371], [1.435, 11.131, 3.024], [0.9, 3.524, 8.437], [10.802, 8.862, 0.425], [4.125, 10.923, 1.666], [3.103, 1.358, 8.088], [4.962, 6.452, 8.857], [7.813, 0.15, 4.132], [10.132, 11.343, 2.38], [7.031, 4.306, 8.249], [9.307, 10.183, 7.43], [6.291, 2.935, 10.555], [8.032, 8.814, 5.398], [9.106, 3.398, 10.208], [10.79, 0.076, 5.15], [8.193, 4.214, 5.185]]}}, "structure_relaxed_by_dft": {"cubic_cell_side_angstrom": 11.314, "positions_angstrom": {"Al": [[11.195, 10.624, 3.603], [2.143, 11.205, 7.827], [9.834, 4.798, 5.812], [2.587, 10.785, 4.342], [5.562, 4.416, 1.832], [10.893, 10.454, 6.687]], "Hf": [[4.415, 3.921, 4.186], [3.977, 1.492, 6.107], [4.111, 5.811, 6.987], [3.945, 10.606, 11.07], [2.672, 5.431, 1.241], [3.989, 7.377, 4.099], [1.375, 4.536, 4.68], [11.091, 7.091, 10.934], [0.738, 7.785, 4.816], [8.547, 5.218, 9.09], [7.425, 11.115, 11.16], [5.467, 4.835, 9.998], [7.966, 2.876, 0.566], [2.196, 2.798, 9.829], [4.279, 9.431, 6.586], [0.461, 5.441, 8.134], [10.901, 3.763, 0.057], [9.371, 8.136, 6.709], [6.918, 3.209, 6.489], [5.017, 1.704, 9.435]], "La": [[11.003, 11.104, 0.048], [5.887, 7.463, 1.412], [5.683, 0.59, 3.155], [9.361, 1.758, 3.857], [2.731, 7.749, 9.539], [10.118, 1.967, 8.429], [6.952, 6.602, 4.91], [7.351, 10.983, 6.404], [6.559, 8.292, 9.463], [8.614, 9.275, 2.861], [1.732, 8.805, 1.768], [9.535, 5.347, 2.822], [2.783, 1.895, 1.824]], "N": [[2.605, 8.905, 4.502], [5.749, 11.201, 10.045], [3.366, 1.331, 10.748], [5.28, 5.563, 3.327], [1.728, 3.819, 0.235], [11.054, 8.824, 3.446], [7.441, 9.277, 0.573], [1.67, 6.894, 0.18], [4.59, 5.287, 0.468], [9.789, 3.025, 1.601], [4.871, 2.833, 2.429], [11.31, 8.697, 6.431], [4.751, 7.499, 6.131]], "O": [[2.529, 11.163, 6.095], [7.304, 4.42, 1.558], [10.594, 5.626, 0.947], [3.328, 7.186, 2.204], [9.763, 4.457, 7.535], [8.529, 7.098, 8.255], [9.422, 6.492, 5.393], [2.511, 4.111, 3.008], [0.25, 1.918, 10.418], [5.94, 9.485, 7.651], [0.688, 6.057, 3.557], [3.998, 3.672, 9.167], [7.182, 5.991, 10.392], [5.066, 10.951, 5.552], [5.611, 8.402, 3.512], [7.987, 7.043, 2.79], [9.082, 0.418, 10.204], [1.988, 9.998, 11.006], [5.638, 2.36, 5.027], [0.36, 5.622, 6.15], [8.445, 1.849, 6.64], [10.771, 3.708, 4.672], [10.511, 5.322, 9.844], [0.392, 7.348, 9.03], [5.654, 1.752, 7.456], [4.586, 8.602, 10.836], [5.46, 4.686, 6.03], [2.996, 5.776, 5.145], [0.416, 0.085, 7.95], [3.07, 9.748, 8.224], [2.926, 3.186, 5.594], [3.487, 0.983, 4.068], [2.396, 5.886, 8.031], [7.362, 1.123, 1.365], [1.451, 11.129, 3.008], [0.855, 3.483, 8.409], [10.754, 8.839, 0.476], [4.058, 10.836, 1.678], [3.141, 1.329, 8.08], [4.923, 6.438, 8.812], [7.773, 0.101, 4.105], [10.123, 0.001, 2.378], [6.994, 4.269, 8.229], [9.283, 10.127, 7.417], [6.26, 2.934, 10.532], [8.026, 8.775, 5.388], [9.044, 3.387, 10.209], [10.758, 0.074, 5.147], [8.175, 4.211, 5.158]]}}, "run_times": ["melt and quench on the learned potential PET-MAD-S 1.6, 6 runs (98 to 103 atoms): 4,835 to 5,690 s each on 4 vCPUs (Intel Xeon).", "r²SCAN+rVV10 relaxation in VASP, 6 runs (98 to 103 atoms): 346 to 2,020 s each on 16 vCPUs (AMD EPYC, Intel Xeon).", "r²SCAN response to a field in VASP, 4 runs (98 to 103 atoms): 1,861 to 6,482 s each on 16 vCPUs (AMD EPYC).", "r²SCAN+rVV10 force constants in VASP, 4 runs (98 to 103 atoms): 785 to 1,415 s each on 16 vCPUs (AMD EPYC, Intel Xeon).", "r²SCAN+rVV10 elastic constants in VASP, 6 runs (98 to 103 atoms): 1,765 to 3,011 s each on 16 vCPUs (AMD EPYC, Intel Xeon).", "HSE06 levels in VASP, 4 runs (98 to 103 atoms): 319 to 1,129 s each on 16 vCPUs (AMD EPYC, Intel Xeon).", "r²SCAN optical spectrum in VASP, 4 runs (98 to 103 atoms): 678 to 1,276 s each on 16 vCPUs (AMD EPYC, Intel Xeon)."]}